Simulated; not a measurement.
{"material": "amorphous C₇₆H₂₄ at 2.646 g/cm³", "family": "covalent amorphous films", "design": {"base": "C", "second": "H", "second_percent": 24, "third": null, "third_percent": 0, "fourth": null, "fourth_percent": 0, "packing": 90}, "nominal_atomic_percent": {"C": 76.0, "H": 24.0}, "method": "One cell of this glass, which learned potentials quenched from the melt and DFT then relaxed. One cell's values scatter about the glass's. Springs hindered gas molecules from forming while it was hot, and where there is Si they also hinder any O from bonding to C or H. The density is an input. So fast a quench leaves far more dangling bonds than a real film has, and the composition may really crystallise or unmix. VASP then calculated the cells in r²SCAN+rVV10 at one k-point, without spin. A cell counts as relaxed if no force is over 0.15 eV/Å. A learned potential proposes how the ions follow a strain or a field, and directions in which it slides are pinned. That can leave one cell's modulus a fifth too high. The moduli are Voigt's averages, an upper bound. Neighbours are counted within 0.4 Å of the sum of their covalent radii but not across four-membered rings, and their means are over the atoms other than hydrogen. The mean bond length averages each kind of bond's median, and leaves out bonds to hydrogen. The formation energy is from the elements' crystals and molecules, whose runs had their own cutoff and k-meshes, with no correction. The electrons' responses are plain r²SCAN's. The spectrum is of independent electrons on a finer mesh, with the empty bands raised by HSE06's shift. The index is at 633 nm, from ε∞ in a finite field, with that spectrum's dispersion. A defect's absorption can pull a cell's index below √ε∞.", "check_against_measurements": {"summary": "Against measurements on deposited films, at their measured densities, this method's mean error, and its root-mean-square error in a change, were: Young's modulus 15% high and 31% (9 cases, and 4 with no value); index 31% high and 76% (10 cases, and 7 with no value); dielectric constant κ 4% low and 23% (13 cases, and 1 with no value). Over amorphous materials of all sorts, they were 1% high and 2% for 50 bond lengths, and 1% high and 13% for 53 coordination numbers. The index did no better than predicting no change. No formation energy or thermal conductivity was compared.", "properties": {"Young's modulus": {"bar": "missed, with an error in a change of 31%, against a bar of 22% and 143% for predicting no change", "least_change_taken_as_resolved": "37%"}, "dielectric constant κ": {"bar": "missed, with an error in a change of 23%, against a bar of 15% and 40% for predicting no change", "least_change_taken_as_resolved": "27%"}, "mean bond length": {"bar": "missed, with an error in a change of 2.7% among films, against a bar of 2% and 22% for predicting no change", "least_change_taken_as_resolved": "4%"}, "mean coordination number": {"bar": "missed, with an error in a change of 13% (15% among films), against a bar of 10% and 69% for predicting no change", "least_change_taken_as_resolved": "17%"}}, "failed": {"refractive index": "an error in a change of 76%, against a bar of 3.5% and 18% for predicting no change"}}, "atoms_in_the_cell": {"C": 89, "H": 28}, "density_g_per_cm3": 2.646, "youngs_modulus_gpa": 479.148, "mean_coordination": 3.596, "mean_bond_length_angstrom": 1.511, "formation_energy_ev_per_atom": 0.38, "pressure_gpa": 16.645, "bulk_modulus_gpa": 285.831, "shear_modulus_gpa": 196.274, "hse06_gap_between_levels_at_gamma_ev": 0.533, "failures": ["It gave no response to a field. Its ε∞ was very uneven or far too large, as a level in the gap can make it, and is left out."], "structure_from_the_learned_potential": {"cubic_cell_side_angstrom": 8.83, "positions_angstrom": {"C": [[5.32, 2.948, 7.843], [8.407, 5.964, 2.719], [1.621, 4.231, 3.368], [5.85, 7.517, 0.519], [4.171, 7.166, 7.668], [7.955, 6.862, 7.398], [0.341, 6.626, 5.021], [2.261, 3.0, 2.707], [0.121, 2.034, 0.366], [1.4, 1.625, 2.844], [1.838, 0.68, 1.715], [0.066, 7.265, 0.746], [5.634, 1.555, 8.34], [1.367, 7.392, 2.838], [5.784, 5.551, 7.11], [6.363, 6.74, 3.08], [3.141, 4.731, 0.884], [3.783, 3.153, 7.931], [3.266, 7.809, 8.636], [8.706, 1.907, 2.707], [6.346, 2.537, 4.147], [6.247, 1.562, 2.984], [3.82, 7.507, 6.225], [0.238, 4.051, 5.286], [5.974, 4.951, 4.64], [2.204, 4.794, 7.272], [2.623, 4.151, 5.944], [8.451, 8.277, 7.568], [0.174, 6.126, 6.509], [8.351, 4.005, 7.879], [6.21, 7.291, 5.455], [8.497, 4.67, 6.505], [0.294, 8.382, 0.032], [5.791, 3.895, 0.08], [6.456, 6.896, 6.92], [5.993, 0.826, 5.93], [7.645, 0.811, 2.862], [1.291, 7.342, 4.283], [7.749, 0.318, 4.275], [8.285, 4.023, 1.629], [2.462, 0.473, 6.917], [0.192, 4.56, 2.861], [8.22, 4.394, 4.143], [6.686, 6.278, 4.454], [0.374, 6.95, 2.075], [3.428, 4.667, 8.18], [5.882, 4.532, 6.074], [3.125, 2.811, 6.564], [8.62, 4.859, 0.276], [6.957, 5.794, 2.111], [6.665, 6.267, 0.647], [0.006, 0.904, 4.898], [3.229, 8.51, 3.533], [8.041, 6.277, 0.03], [5.777, 3.242, 6.435], [0.862, 0.789, 0.55], [4.704, 7.326, 5.201], [3.356, 2.333, 0.393], [5.817, 5.276, 8.595], [5.995, 2.206, 5.454], [0.73, 2.112, 6.869], [3.435, 7.671, 1.175], [2.07, 1.834, 6.684], [8.623, 1.567, 6.074], [1.534, 6.119, 7.177], [2.599, 3.363, 1.235], [0.187, 2.734, 8.013], [6.82, 4.302, 2.262], [4.768, 1.564, 0.799], [5.984, 3.492, 1.393], [2.707, 0.139, 8.243], [1.526, 4.081, 4.904], [6.632, 8.731, 5.164], [6.778, 3.94, 3.806], [2.384, 1.137, 0.386], [1.383, 1.009, 4.305], [5.582, 7.828, 7.869], [8.51, 2.631, 1.488], [4.501, 5.701, 7.886], [5.049, 7.161, 2.819], [4.773, 7.457, 1.463], [5.394, 0.478, 7.304], [2.782, 8.432, 5.929], [8.147, 5.974, 4.213], [5.673, 2.217, 1.765], [2.184, 8.534, 4.601], [2.476, 8.213, 2.241], [4.29, 7.554, 3.852], [3.57, 2.852, 3.404]], "H": [[4.053, 4.98, 1.418], [3.707, 0.653, 3.506], [3.51, 2.473, 4.406], [7.649, 0.168, 7.537], [8.51, 2.531, 3.563], [1.54, 4.064, 7.716], [1.657, 3.359, 0.713], [7.283, 3.749, 8.029], [6.677, 1.524, 8.659], [2.148, 6.74, 6.567], [1.889, 1.752, 4.952], [0.277, 8.504, 6.746], [4.337, 0.567, 7.116], [7.453, 4.736, 6.211], [3.475, 4.7, 5.541], [4.523, 0.576, 1.136], [0.856, 4.994, 0.376], [4.075, 3.811, 3.426], [7.612, 0.128, 2.012], [3.896, 2.346, 5.965], [2.305, 5.062, 3.169], [1.512, 6.585, 8.149], [4.207, 2.206, 2.833], [6.973, 7.63, 2.911], [4.957, 5.059, 4.263], [7.632, 1.711, 6.418], [2.438, 5.525, 1.117], [5.581, 0.75, 3.277]]}}, "structure_relaxed_by_dft": {"cubic_cell_side_angstrom": 8.83, "positions_angstrom": {"C": [[5.332, 2.953, 7.86], [8.409, 5.96, 2.717], [1.635, 4.227, 3.349], [5.869, 7.533, 0.546], [4.195, 7.173, 7.669], [7.956, 6.867, 7.404], [0.358, 6.626, 5.028], [2.255, 2.996, 2.697], [0.124, 2.046, 0.354], [1.385, 1.624, 2.832], [1.85, 0.684, 1.72], [0.073, 7.272, 0.744], [5.66, 1.557, 8.335], [1.393, 7.369, 2.828], [5.782, 5.547, 7.123], [6.373, 6.752, 3.094], [3.091, 4.748, 0.878], [3.792, 3.159, 7.949], [3.287, 7.816, 8.645], [8.679, 1.888, 2.699], [6.332, 2.551, 4.155], [6.257, 1.562, 3.016], [3.823, 7.5, 6.228], [0.269, 4.054, 5.276], [5.963, 4.955, 4.643], [2.218, 4.814, 7.256], [2.652, 4.156, 5.938], [8.449, 8.284, 7.569], [0.189, 6.149, 6.516], [8.329, 4.014, 7.845], [6.214, 7.281, 5.472], [8.526, 4.699, 6.494], [0.286, 8.399, 0.042], [5.716, 3.915, 0.129], [6.46, 6.893, 6.933], [5.978, 0.821, 5.916], [7.637, 0.793, 2.876], [1.317, 7.314, 4.289], [7.752, 0.275, 4.273], [8.246, 4.019, 1.632], [2.459, 0.461, 6.91], [0.201, 4.552, 2.839], [8.233, 4.393, 4.145], [6.692, 6.279, 4.465], [0.388, 6.949, 2.074], [3.418, 4.674, 8.186], [5.868, 4.533, 6.083], [3.133, 2.808, 6.573], [8.576, 4.842, 0.268], [6.958, 5.811, 2.12], [6.672, 6.269, 0.66], [8.825, 0.866, 4.9], [3.231, 8.52, 3.543], [8.035, 6.279, 0.032], [5.802, 3.25, 6.457], [0.894, 0.807, 0.538], [4.707, 7.337, 5.216], [3.37, 2.331, 0.397], [5.813, 5.286, 8.617], [5.995, 2.209, 5.455], [0.712, 2.097, 6.858], [3.448, 7.666, 1.195], [2.068, 1.832, 6.692], [8.614, 1.523, 6.098], [1.541, 6.141, 7.213], [2.592, 3.359, 1.231], [0.199, 2.743, 8.007], [6.807, 4.322, 2.275], [4.797, 1.552, 0.797], [5.948, 3.511, 1.417], [2.737, 0.13, 8.244], [1.552, 4.082, 4.891], [6.622, 8.712, 5.162], [6.774, 3.956, 3.816], [2.4, 1.137, 0.385], [1.364, 1.007, 4.292], [5.586, 7.831, 7.866], [8.436, 2.604, 1.471], [4.503, 5.708, 7.894], [5.054, 7.176, 2.836], [4.781, 7.448, 1.481], [5.408, 0.479, 7.302], [2.761, 8.425, 5.93], [8.152, 5.96, 4.217], [5.742, 2.194, 1.756], [2.176, 8.527, 4.594], [2.487, 8.218, 2.247], [4.291, 7.564, 3.865], [3.574, 2.84, 3.372]], "H": [[3.977, 5.051, 1.436], [3.713, 0.664, 3.533], [3.516, 2.573, 4.412], [7.647, 0.175, 7.513], [8.49, 2.526, 3.548], [1.532, 4.091, 7.682], [1.65, 3.339, 0.702], [7.294, 3.717, 7.789], [6.71, 1.531, 8.637], [2.146, 6.818, 6.655], [1.862, 1.765, 4.92], [0.311, 8.481, 6.764], [4.348, 0.567, 7.159], [7.502, 4.812, 6.182], [3.514, 4.69, 5.529], [4.549, 0.571, 1.141], [0.819, 4.948, 0.351], [4.128, 3.77, 3.285], [7.544, 0.137, 2.002], [3.908, 2.322, 5.983], [2.316, 5.066, 3.142], [1.483, 6.529, 8.218], [4.141, 2.084, 2.868], [6.977, 7.642, 2.937], [4.942, 5.077, 4.262], [7.624, 1.69, 6.437], [2.342, 5.514, 1.083], [5.575, 0.756, 3.296]]}}, "run_times": ["melt and quenches on learned NEPs in LAMMPS, and an anneal on PET-MAD-S 1.6, 6 runs (117 to 123 atoms): 5,753 to 7,271 s each on 4 vCPUs (AMD EPYC).", "r²SCAN+rVV10 relaxation in VASP, 6 runs (117 to 123 atoms): 245 to 1,167 s each on 16 vCPUs (AMD EPYC).", "r²SCAN response to a field in VASP, 4 runs (117 atoms): 680 to 1,398 s each on 16 vCPUs (AMD EPYC, Intel Xeon).", "r²SCAN+rVV10 force constants in VASP, 4 runs (117 atoms): 346 to 723 s each on 16 vCPUs (AMD EPYC).", "r²SCAN+rVV10 elastic constants in VASP, 6 runs (117 to 123 atoms): 451 to 778 s each on 16 vCPUs (AMD EPYC, Intel Xeon).", "HSE06 levels in VASP, 4 runs (117 atoms): 43 to 87 s each on 16 vCPUs (AMD EPYC, Intel Xeon).", "r²SCAN optical spectrum in VASP, 4 runs (117 atoms): 279 to 409 s each on 16 vCPUs (AMD EPYC)."]}